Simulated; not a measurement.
{"formula": "SnTe", "space_group": "Fm-3m", "property": "Bader charges", "method": {"name": "r²SCAN+rVV10, with Bader's analysis of the density", "program": "our DFT code", "known_error": "In our tests on over 100 crystals, our DFT code's and VASP's mean charges of an element differed by 0.01 e in the median, and by about 0.3 e at most, in perchlorates, where our DFT code's match a calculation with all the electrons."}, "notes": ["A Bader charge is not an oxidation state: in a salt it's usually smaller, and in an alloy it also counts how the atoms share the space.", "Our own script averages the atoms' charges, and gives any maximum of the density on a bond between two like atoms of a non-metal or metalloid to those atoms.", "Electrons between the atoms, as in an electride, count as an atom's unless the density has a maximum there.", "The values leave out spin–orbit coupling.", "The remaining notes are on the crystal's structure and ground state.", "The ground state's two gaps alone don't show whether spin–orbit coupling has inverted the bands."], "caution": "The crystal's structure or ground state is in some doubt; see the notes after the results.", "structure": {"cell": {"a": 6.33}, "sites": [["Sn", "4a", 0, 0, 0], ["Te", "4b", 0.5, 0.5, 0.5]], "relaxed_in": "r²SCAN+rVV10", "starting_structure": "a measured one from the Crystallography Open Database"}, "values": {"mean_charges_e": {"Sn": 0.69, "Te": -0.69}, "mean_basin_volumes_Å3": {"Sn": 25.8, "Te": 37.6}}, "ground_state": {"method": "r²SCAN+rVV10", "program": "our DFT code", "energy_above_hull_meV_per_atom": 0, "magnetic_order": "none"}, "notes_on_the_results": {"notes": ["The remaining notes are on the crystal's structure and ground state.", "The ground state's bands, in r²SCAN+rVV10, touch or overlap only slightly, and that functional can close a real gap."]}, "run_times": {"this_property": ["Our DFT code, r²SCAN+rVV10 single point with Bader charges (2 atoms, 9×9×9 k-mesh): 7 s on 4 vCPUs (AMD EPYC)."]}}